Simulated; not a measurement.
{"formula": "AuCrGeSe3", "space_group": "Cmcm", "property": "band gap", "method": {"name": "HSE06, without phonons or spin–orbit coupling, but for the values that name the coupling", "program": "dft", "known_error": "In our tests on 44 magnetic insulators of 3d metals, HSE06 missed the measured gap, mostly an edge of absorption, by 0.7 eV on average, and was usually too wide."}, "notes": ["Whether the gap is direct is judged in the zone of the magnetic cell, which is twice as large as the crystal's primitive cell and folds its bands.", "HSE06 can open a false gap in a magnetic chalcogenide, pnictide or intermetallic compound of V, Cr, Fe, Co or Ni that is really a metal, or make a real gap far too wide: in one of our tests three times the measured one.", "That is with the moments along c, and is only an estimate, since a magnet's band edges may be other states in the two methods.", "The remaining notes are on the crystal's structure and ground state.", "r²SCAN can choose the wrong magnetic order, or give one to a crystal that really has none."], "values": {"band_gap_eV": 0.83, "gap_type": "indirect", "least_direct_gap_eV": 1.09, "band_gap_with_spin_orbit_eV": 0.79}, "structure": {"cell": {"a": 3.75, "b": 13.601, "c": 10.141}, "sites": [["Au", "4c", 0, 0.3287, 0.25], ["Cr", "4a", 0, 0, 0], ["Ge", "4c", 0, 0.6811, 0.25], ["Se", "4c", 0, 0.0467, 0.25], ["Se", "8f", 0, 0.3736, 0.0152]], "relaxed_in": "r²SCAN", "starting_structure": "a calculated one from the Open Quantum Materials Database"}, "ground_state": {"method": "r²SCAN", "program": "dft", "energy_above_hull_meV_per_atom": 81, "band_gap_eV": 0.47, "band_gap_with_spin_orbit_eV": 0.43, "magnetic_order": "antiferromagnetic"}, "notes_on_the_results": {"notes": ["The gap with spin–orbit coupling is HSE06's, less the 0.04 eV that the coupling takes from the gap in r²SCAN on this structure."]}, "run_times": {"this_property": ["HSE06 single point with band energies (24 atoms, 12 k-points, bands at 5 k-points, spin-polarised): 88 s on 32 vCPUs (AMD EPYC).", "PBEsol+U single point, 6 runs (24 atoms, 6 k-points, spin-polarised): 21 to 30 s each on 4 vCPUs (AMD EPYC), summing to 2.6 min.", "PBEsol+U search for the lowest filling of the orbitals (24 atoms, 6 k-points, spin-polarised, light settings): 27 s on 4 vCPUs (AMD EPYC).", "HSE06 single point with band energies (24 atoms, 12 k-points, bands at 5 k-points, spin-polarised): 7.1 min on 32 vCPUs (AMD EPYC).", "Together these used 4.8 vCPU-hours."]}}